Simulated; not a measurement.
{"formula": "InIrO4", "space_group": "P2_1/c", "property": "Mössbauer parameters", "of": {"nucleus": "193Ir"}, "method": {"name": "r²SCAN", "program": "dft", "known_error": "These runs use the DFT code's usual PAW data, as the ground state did."}, "notes": ["The hyperfine field rests on the calculated magnetic order, leaves out its orbital and dipolar parts, which can be as large, and isn't given as a value. It has hardly been tested at this nucleus, and may be several times off.", "Spin–orbit coupling is left out, which can move the gradients at and beside In and Ir. In our tests it moved some heavy elements' by next to nothing, and Bi's in Bi₂Se₃ by over half.", "The gradients are those of the magnetic state, whose order, uneven filling of the orbitals or slight distortion can give a site a gradient or an asymmetry that the structure's symmetry forbids.", "The gradient at Ir depends on how its open d shell is filled, which spin–orbit coupling, left out here, can change. In our tests on four salts of Fe with nearly degenerate d orbitals, the splittings were mostly 1.6 to 3 times too large.", "The remaining notes are on the crystal's structure and ground state.", "Without a U, r²SCAN can turn an insulating oxide or halide with moments into a metal.", "The magnetic orders were compared without spin–orbit coupling, which is strong on Ir, and can change which is lowest.", "r²SCAN can give a metal moments that are too large, or that the real one lacks, and can choose the wrong order."], "caution": "The crystal's structure or ground state is in some doubt; see the notes after the results.", "values": {"sites": {"Ir": {"isomer_shift_mm_per_s": -0.19, "quadrupole_splitting_mm_per_s": 5.21, "Vzz_1e21_V_per_m2": 30.9, "asymmetry": 0.76, "Vzz_axis": "towards a neighbouring O", "contact_hyperfine_field_T": null}}}, "structure": {"cell": {"a": 5.741, "b": 4.683, "c": 5.545, "beta": 108.92}, "sites": [["In", "2a", 0, 0, 0], ["Ir", "2d", 0.5, 0, 0.5], ["O", "4e", 0.1693, 0.1601, 0.3713], ["O", "4e", 0.3709, 0.7104, 0.6739]], "relaxed_in": "r²SCAN", "starting_structure": "a calculated one from the Open Quantum Materials Database"}, "ground_state": {"method": "r²SCAN", "program": "dft", "energy_above_hull_meV_per_atom": 24, "magnetic_order": "antiferromagnetic"}, "notes_on_the_results": {"notes": ["The parameters are for atoms at rest. Velocities are for the γ ray of 73 keV. The splitting has the sign of eQVzz, for the ground level's tabulated quadrupole moment Q of +751 mb (Stone, IAEA, INDC(NDS)-0833, 2021).", "At Ir the calculation gives a contact hyperfine field of size 46.0 T.", "By Löwdin's projections in the DFT code, Ir's d orbitals hold 6.76 electrons, and dxy + dx²−y² − (dxz + dyz)/2 − dz² is +0.42, with z along the axis of Vzz. These counts move charge from anions to cations, so they compare only between sites with like neighbours, and to about 0.03 electron. A positive imbalance makes Vzz more positive, but uneven p orbitals, which aren't counted, often outweigh it.", "The isomer shift is against Ir metal, from the density at the nucleus by a straight line that is fitted to the measured shifts of 7 sites. So few sites make the known error itself unsure, and five of them are complex ions, which we calculated in salts of our own choice.", "The remaining notes are on the crystal's structure and ground state.", "By the formula's charges, its Ir has four 5d electrons, and in an octahedron spin–orbit coupling usually leaves such an ion with no moment (J = 0). So the real crystal may well have no moments on Ir, and no order of them. In our tests K₂OsBr₆ and Ba₂YIrO₆ kept their moments even with the coupling, though both are really non-magnetic (Warzanowski et al., doi:10.1103/PhysRevB.108.125120, 2023; and Hammerath et al., arXiv:1707.06027, 2017)."]}, "run_times": {"this_property": ["r²SCAN single point with electric field gradients (24 atoms, 700 k-points, spin-polarised): 1.7 min on 16 vCPUs (Intel Xeon).", "r²SCAN single point with electric field gradients on a coarser k-mesh as a check (24 atoms, 324 k-points, spin-polarised): 72 s on 16 vCPUs (Intel Xeon).", "r²SCAN single point (24 atoms, 324 k-points, spin-polarised): 1.9 min on 16 vCPUs (AMD EPYC).", "Together these used 76 vCPU-minutes."]}}